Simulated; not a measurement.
{"formula": "MnFe2", "space_group": "I4_1/amd", "property": "optical response and colour of a metal", "method": {"name": "r²SCAN", "program": "dft", "known_error": "In our tests on 21 metals, its reflectance near 633 nm missed the measured one by 4 percentage points in the median, but by 19 to 28 in copper, TiN and AuAl₂, and in an earlier test by 38 in VN."}, "notes": ["The spectrum is that of independent particles, without local fields or spin–orbit coupling. The free electrons' damping isn't calculated, but taken as 0.1 eV. The transitions between bands are smeared by 0.1 eV, and their lifetimes, which would smooth peaks and dips, are left out.", "A reflectance is a flat surface's at normal incidence, and the colour is that of its mirror reflection in daylight. They and ε are means over polarisations. The film is free-standing and has that mean ε, and the sunlight is AM1.5G. The sphere is far smaller than the wavelength, and a value for a range is a mean over photon energy. The dip is the lowest clear local minimum from 390 to 750 nm, and its place is only rough.", "These are the figures of the magnetic order that is given, and can change much with that order. The plasma energy and colour can be far off if the moments are false.", "The lowest plasmon is taken as the first energy at which ε₁ rises through zero with an ε₂ under 2, or under 5 if that zero is sharp. The strongest peak of energy loss can lie far higher. Over 8 eV ε₁ often grazes zero, so the plasmon can be many eV wide, and another zero could have counted. Its energy hasn't been tested against measurement.", "The remaining notes are on the crystal's structure and ground state.", "r²SCAN puts the magnetic metals Cr, Fe and Co too low in energy beside many of their compounds, so one that has been made can seem unstable, most of all where that element is among its competing phases.", "r²SCAN can give a metal moments that are too large, or that the real one lacks, and can choose the wrong order.", "r²SCAN's large moments on Mn made several metals' volumes over 5% too large in our tests."], "structure": {"origin_choice": 2, "cell": {"a": 3.731, "c": 22.106}, "sites": [["Mn", "8e", 0, 0.25, 0.2906], ["Fe", "8e", 0, 0.25, 0.1247], ["Fe", "8e", 0, 0.25, 0.7973]], "relaxed_in": "r²SCAN", "starting_structure": "a calculated one from the Alexandria database"}, "values": {"unscreened_plasma_energy_of_free_electrons_eV": 2.42, "least_unscreened_plasma_energy_over_polarisations_eV": 1.51, "polarisation_of_plasmon_and_onset": "across c", "lowest_plasmon_eV": 11.25, "interband_onset_eV": null, "reflectance_percent": {"450 nm": 53, "550 nm": 61, "633 nm": 63, "650 nm": 63}, "permittivity_at_633_nm": {"ε1": -6.9, "ε2": 25}, "dip_in_reflectance": {"wavelength_nm": 440, "reflectance_percent": 52}, "interband_ε2": {"0.5 eV": 72, "0.75 eV": 79, "1 eV": 60, "1.25 eV": 58, "1.5 eV": 39, "2 eV": 24, "3 eV": 16, "5 eV": 6.0}, "plasmonic_quality_−ε1/ε2_at_633_nm": 0.28, "colour_CIELAB": {"L*": 82, "a*": -1, "b*": 6, "C*": 7}, "sunlight_absorbed_by_an_opaque_piece_percent": 36, "daylight_through_a_10_nm_film_percent": 20, "width_of_hyperbolic_range_eV": 0.0, "absorption_of_a_small_sphere_in_water_um2_per_um3": {"400 to 700 nm": 15, "700 to 1350 nm": 3.3}, "mean_interband_ε2_from_800_to_2500_nm": 61}, "ground_state": {"method": "r²SCAN", "program": "dft", "energy_above_hull_meV_per_atom": 101, "magnetic_order": "antiferromagnetic"}, "notes_on_the_results": {"notes": ["The free electrons' plasma energy is 2.42 eV (2.8 across c and 1.5 along c). The plasmon is given for light polarised across c, where the crystal conducts best. That polarisation's ε₁ first rises through zero at 0.35 eV, but with an ε₂ of 71 that is too damped to count as a plasmon. The lowest zero that is sharp, or has little loss, is the plasmon at 11.25 eV.", "Up to 8 eV, the mean ε₂ of the transitions between bands has a local peak of 4.7 at 7.4 eV. For light polarised across c, the ε₂ of the transitions between bands is already over 1 at 0.3 eV, the lowest energy that is looked at, so no onset is given. A clear window, in which it stays under 1 just above the plasmon, is looked for only where the plasmon lies under 5 eV.", "At 633 nm, depending on the polarisation, it reflects 64% across c and 61% along c, a contrast of 2 points by the unrounded values.", "The absorption of a small sphere of it in water has no strong, clear peak between 0.5 and 5 eV, but rises to 90 μm² per μm³ by 5 eV. The sphere's plasmon needs ε₁ near −3.5 and a small ε₂.", "From 1.16 eV to 1.26 eV, ε₁ is negative for one polarisation and positive for another. But to count as hyperbolic it has to be larger in size than ε₂ in both, and no such range is 0.05 eV wide. Within that stretch it comes nearest at 1.23 eV, where ε is 3.8 + 58i across c and −4.1 + 59i along c."]}, "run_times": {"this_property": ["r²SCAN single point with independent-particle optics (12 atoms, 675 k-points, 205 bands, k·p interpolation between the k-points, spin-polarised): 3.0 min on 16 vCPUs (Intel Xeon)."]}}